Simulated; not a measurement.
{"formula": "RhZnAl3", "space_group": "P2_1/c", "property": "optical response and colour of a metal", "method": {"name": "r²SCAN", "program": "dft", "known_error": "In our tests on 21 metals, its reflectance near 633 nm missed the measured one by 4 percentage points in the median, but by 19 to 28 in copper, TiN and AuAl₂, and in an earlier test by 38 in VN."}, "notes": ["The spectrum is that of independent particles, without local fields or spin–orbit coupling. The free electrons' damping isn't calculated, but taken as 0.1 eV. The transitions between bands are smeared by 0.1 eV, and their lifetimes, which would smooth peaks and dips, are left out.", "A reflectance is a flat surface's at normal incidence, and the colour is that of its mirror reflection in daylight. They and ε are means over polarisations. The film is free-standing and has that mean ε, and the sunlight is AM1.5G. The sphere is far smaller than the wavelength, and a value for a range is a mean over photon energy."], "caution": "The crystal's structure or ground state is in some doubt; see the notes after the results.", "values": {"unscreened_plasma_energy_of_free_electrons_eV": null, "polarisation_of_plasmon_and_onset": "none, as they are those of the mean ε", "lowest_plasmon_eV": null, "interband_onset_eV": null, "reflectance_percent": {"450 nm": 57, "550 nm": 57, "633 nm": 54, "650 nm": 53}, "permittivity_at_633_nm": {"ε1": 19, "ε2": 26}, "interband_ε2": {"0.5 eV": 9.9, "0.75 eV": 24, "1 eV": 28, "1.25 eV": 29, "1.5 eV": 24, "2 eV": 27, "3 eV": 24, "5 eV": 11}, "colour_CIELAB": {"L*": 80, "a*": -2, "b*": -1, "C*": 2}, "sunlight_absorbed_by_an_opaque_piece_percent": 45, "daylight_through_a_10_nm_film_percent": 13, "width_of_hyperbolic_range_eV": 0.0, "absorption_of_a_small_sphere_in_water_um2_per_um3": {"400 to 700 nm": 8.0, "700 to 1350 nm": 2.8}, "mean_interband_ε2_from_800_to_2500_nm": 24}, "structure": {"cell": {"a": 4.951, "b": 6.839, "c": 8.83, "beta": 90.74}, "sites": [["Rh", "4e", 0.2324, 0.1504, 0.1893], ["Zn", "4e", 0.4897, 0.6722, 0.5726], ["Al", "4e", 0.0163, 0.1747, 0.9242], ["Al", "4e", 0.2481, 0.653, 0.8516], ["Al", "4e", 0.2606, 0.5172, 0.1895]], "relaxed_in": "r²SCAN", "starting_structure": "a calculated one from the Alexandria database"}, "ground_state": {"method": "r²SCAN", "program": "dft", "energy_above_hull_meV_per_atom": 63, "magnetic_order": "none"}, "notes_on_the_results": {"notes": ["In this method it is a semimetal, whose few free carriers depend on how the Fermi level is smeared. Their plasma energy comes out about 0.7 eV (1.0 along b, 0.6 along a and 0.3 along c), which is too rough to count as a value, and the plasmon gets none either.", "Up to 8 eV, the mean ε₂ of the transitions between bands has local peaks of 30 at 1.2 eV and 32 at 2.3 eV. It is already over 1 at 0.3 eV, the lowest energy that is looked at, so no onset is given.", "The absorption of a small sphere of it in water has no strong, clear peak between 0.5 and 5 eV, but rises to 46 μm² per μm³ by 5 eV. The sphere's plasmon needs ε₁ near −3.5 and a small ε₂.", "From 2.76 eV to 3.38 eV, ε₁ is negative for one polarisation and positive for another. But to count as hyperbolic it has to be larger in size than ε₂ in both, and no such range is 0.05 eV wide. Within that stretch it comes nearest at 3.13 eV, where ε is −1.6 + 24i along b and 1.4 + 22i nearly perpendicular to the bc plane.", "The remaining notes are on the crystal's structure and ground state.", "The ground state's bands, in r²SCAN, touch or overlap only slightly, and that functional can close a real gap."]}, "run_times": {"this_property": ["r²SCAN single point with independent-particle optics (20 atoms, 200 k-points, 100-point k-mesh for the optics, 187 bands, k·p interpolation between the k-points): 43 s on 16 vCPUs (AMD EPYC)."]}}